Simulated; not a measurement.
{"formula": "SrAl2Ge2", "space_group": "P-3m1", "property": "surface energy and work function", "of": {"face": "(0 0 0 1)", "termination": "half a plane of Sr, with Ge at 2.04 Å beneath it as cut"}, "method": {"name": "r²SCAN on a slab", "program": "dft", "known_error": "In our r²SCAN tests, work functions were 0.2 eV too low on average and up to 0.7 (37 faces of 16 crystals), and five elements' mean surface energies within 21% of measurement; compounds' are untested."}, "notes": ["The surface stress is rough: in our test on one face of a metal, it went from 0.8 to 1.9 N/m with the mesh and the thickness.", "The cut leaves half of one plane on each side, and a face that ends in a whole plane can have very different values.", "The cut breaks 19.4 Sr–Ge (3.18 Å) bonds per nm², for the two new faces together.", "The slab is bare and stoichiometric. A learned potential (PET-OMat) chose its cut and starting positions, from which r²SCAN relaxed it. A reconstruction may have been missed, and no other thickness was tried."], "caution": "Some of these results are doubtful; see the notes after them.", "structure": {"cell": {"a": 4.226, "c": 7.472}, "sites": [["Sr", "1a", 0, 0, 0], ["Al", "2d", "1/3", "2/3", 0.3762], ["Ge", "2d", "1/3", "2/3", 0.7265]], "relaxed_in": "r²SCAN", "starting_structure": "a calculated one from the Materials Project", "slab": {"atoms": 20, "thickness_A": 14.9, "surface_cell": {"a": 4.23, "b": 7.32, "gamma": 90.0}}}, "values": {"surface_energy_J_per_m2": 1.01, "work_function_eV": 1.76, "tensile_surface_stress_averaged_over_directions_N_per_m": 0.2, "outer_atoms_move_out_from_slab_middle_A": {"Sr": -0.35}}, "ground_state": {"method": "r²SCAN", "program": "dft", "energy_above_hull_meV_per_atom": 0, "magnetic_order": "none"}, "notes_on_the_results": {"notes": ["Those differ slightly, which adds to the error of any difference between the runs, and can by itself fail a check.", "Another cut of this face gives 0.85 J/m².", "The remaining notes are on the crystal's structure and ground state.", "Learned potentials relaxed some other structures of this formula and put them higher, and DFT didn't calculate them, so one may still be lower.", "The ground state's bands, in r²SCAN, touch or overlap only slightly, and that functional can close a real gap."]}, "run_times": {"this_property": ["The learned potential PET-OMat, first guess at the structure, which DFT may not use (5 atoms): 14 s on 4 vCPUs (AMD EPYC).", "The learned potential PET-OMat, screening and relaxations of candidate slabs, 3 runs (at most 112 atoms): from 23 s (1 face) to 3.6 min (12 faces) on 16 vCPUs (AMD EPYC), summing to 4.6 min.", "r²SCAN relaxation in a fixed cell, 5 runs (cell with vacuum): from 7 s (10 atoms, 81 k-points, 4 steps) to 39 s (40 atoms, 25 k-points, 5 steps) on 16 vCPUs (AMD EPYC), summing to 2.2 min.", "r²SCAN single point, 5 runs: from 15 s (10 atoms, 936 k-points) to 52 s (40 atoms, 56 k-points, cell with vacuum) on 16 vCPUs (AMD EPYC), summing to 2.9 min.", "r²SCAN single point, 4 runs: from 14 s (10 atoms, 169 k-points, cell with vacuum) to 62 s (5 atoms, 1,872 k-points) on 4 vCPUs (AMD EPYC), summing to 2.5 min.", "r²SCAN single point with band energies (10 atoms, 169 k-points, bands at 16 k-points, cell with vacuum): 18 s on 4 vCPUs (AMD EPYC).", "r²SCAN single point with band energies (40 atoms, 56 k-points, bands at 16 k-points, cell with vacuum): 71 s on 16 vCPUs (AMD EPYC).", "r²SCAN single point (20 atoms, 104 k-points, cell with vacuum): 38 s on 16 vCPUs (AMD EPYC).", "Together these used 3.3 vCPU-hours.", "These runs were for 5 cuts of its faces together."]}}